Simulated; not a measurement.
{"formula": "Zr8NbBi2", "space_group": "C2/m", "property": "orbital make-up of the electronic states", "method": {"name": "r²SCAN, with Löwdin's projections of the states", "program": "our DFT code", "known_error": "In our tests on 61 crystals, our DFT code and VASP agreed within 0.05 eV on a centre and 1 point on a share nine times in ten, but another choice of orbitals often changes a share by 10 to 60% of itself, and typically moves a centre by 0.1 eV, or by 0.3 for an early metal's d and 0.7 for a metal's p."}, "notes": ["Our DFT code projects the states on free atoms' orbitals, made orthogonal by Löwdin's method, and our own script averages over energy, so counts and shares are approximate.", "A shell's centre is the mean energy of the middle 80% of its filled states, over all its element's atoms, and its marks are the means around their 10% and 90% points. Its count includes its share of the bonds, so a formally empty shell has one too.", "Energies are from the Fermi level, and states are counted down to −17 eV. A shell may have gaps between its marks, so its centre is a mean and needn't be a level. Weight in a distant band can pull a mark far out, and the centre too.", "Densities of states are of both spins, and are converged to about 5%, except beside narrow peaks and in dips. Those at the Fermi level are averaged over about 0.1 eV, so beside a steep edge they take in its tail.", "The rest of the states lies in shells that aren't named, such as most elements' outer s, or in no orbital, as between the atoms. Most metals' empty p shells aren't projected on, so their neighbours' counts and shares take in part of that weight.", "These states are calculated without spin–orbit coupling, which would split Bi 6p."], "structure": {"cell": {"a": 14.364, "b": 5.228, "c": 8.063, "beta": 123.69}, "sites": [["Zr", "4i", 0.0872, 0, 0.7353], ["Zr", "4i", 0.1703, 0, 0.4464], ["Zr", "4i", 0.3694, 0, 0.9159], ["Zr", "4i", 0.4523, 0, 0.644], ["Nb", "2a", 0, 0, 0], ["Bi", "4i", 0.2746, 0, 0.2022]], "relaxed_in": "r²SCAN", "starting_structure": "a calculated one from the Alexandria database"}, "values": {"filled_shells": {"Zr 4d": {"electrons_per_atom": 3.1, "centre_eV": -1.33, "lower_mark_eV": -3.4, "upper_mark_eV": -0.3}, "Nb 4d": {"electrons_per_atom": 4.3, "centre_eV": -1.21, "lower_mark_eV": -2.7, "upper_mark_eV": -0.4}, "Bi 6s": {"electrons_per_atom": 1.6, "centre_eV": -11.72, "lower_mark_eV": -12.1, "upper_mark_eV": -9.6}, "Bi 6p": {"electrons_per_atom": 3.6, "centre_eV": -3.55, "lower_mark_eV": -4.8, "upper_mark_eV": -1.3}}, "states_at_the_fermi_level_per_eV_per_atom": 0.83, "mean_states_per_eV_per_atom_in_ranges_from_the_fermi_level": {"−1.5 to 0 eV": 1.25, "−0.3 to 0 eV": 1.08, "0 to 0.3 eV": 0.78, "0 to 1.5 eV": 0.86}, "shares_at_the_fermi_level_percent": {"Zr 4d": 76, "Nb 4d": 8, "Bi 6p": 4, "Bi 6s": 1, "the rest": 12}, "states_at_the_fermi_level_per_eV_per_atom_of_its_element": {"Zr 4d": 0.87, "Nb 4d": 0.7, "Bi 6s": 0.029, "Bi 6p": 0.18}}, "ground_state": {"method": "r²SCAN", "program": "our DFT code", "energy_above_hull_meV_per_atom": 84, "magnetic_order": "none"}, "notes_on_the_results": {"notes": ["Within 1.5 eV of the Fermi level the density of states, per eV and atom and averaged over about 0.1 eV, is highest (1.73) at −0.60 eV. It stays above half of that from −1.43 to −0.08 eV. Within 1.5 eV of the Fermi level it is lowest (0.74) at +1.00 eV."]}, "run_times": {"this_property": ["Our DFT code, r²SCAN single point with density of states (11 atoms, 8×8×8 k-mesh, 15×15×15 k-mesh for the density of states): 90 s on 16 vCPUs (AMD EPYC)."]}}